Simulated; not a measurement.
{"formula": "CdGa2SnAs4", "space_group": "I-42m", "property": "barrier to an ion's migration", "of": {"ion": "Cd", "charge": 2, "mechanism": "interstitial", "path": "the easiest that leads in all three directions"}, "method": {"name": "r²SCAN+rVV10 in a supercell, on paths from nudged elastic bands in the learned potential PET-MAD", "program": "The DFT code, with UPET 0.3.1 and ASE 3.30 for the paths", "known_error": "For insulators' own interstitials we have compared only four barriers with measurements, and plain r²SCAN was 0.2 to 0.4 eV too low for F in three fluorites, and 0.06 for Ag in AgBr."}, "notes": ["The barrier is the least energy, above the lowest form of one isolated interstitial, at which the hops that were found join into one network in three directions. The energy to make the interstitial, its binding to other defects, and zero-point motion are left out.", "The potential's own figures and the hops' lengths come from structures that the learned potential PET-MAD relaxed and DFT didn't. The potential was trained on r²SCAN, and has no notion of charge.", "The search follows a limited number of forms and hops, and can miss a lower path.", "Fixed settings of the search for hops, unless a run says otherwise: BFGS relaxes the defect's forms to 0.015 eV/Å or for 150 steps, whichever comes first. Each hop is first relaxed halfway along, in up to 5 of the roomiest ways past the atoms in between. Only hops that may bear on a barrier, and a few more, get a band, by one of those ways. Another way gets one only if its middle lies below that band's top, so a lower way can be missed. A band starts with 5 to 9 images between its ends, and has springs of 1 eV/Å² and the improved tangent. FIRE moves it to 0.3 eV/Å or for 25 steps, and then, with its top image climbing and looser limits for the others, to 0.04 eV/Å or for 80 steps. A band that passes a resting place is split there. A top image that hasn't settled is then moved on its own, by BFGS. A hop is given up if its ends relax to other places, if over 0.12 eV/Å is left on its top image, or if an atom jumps over 2.2 Å between images. In a larger cell BFGS relaxes each form and saddle to 0.01 eV/Å or for 110 steps, with a saddle kept from moving along its unstable mode, or along its band if none is found. It counts as lost there if its fastest atom's distance to one of its 4 nearest neighbours changes by over 0.3 Å. Any band still running 120 minutes into the search is stopped, and so is any relaxation at 180 minutes.", "Fixed settings of the denser bands in PET-MAD: up to 12 hops that still have no saddle, and may decide the easiest path or the barrier that was asked for, get such bands from two starts, and keep the lower. Those have 7 to 35 images between their ends, whatever number the run has set, and springs of 5 eV/Å². FIRE moves them whole for up to 250 steps, and only then do their top images climb, by BFGS. They are given up 220 minutes into the search, and in this potential the search's other two limits on time are 180 minutes longer than usual.", "Fixed settings of DFT's correction of a hop: it takes up to 10 quasi-Newton steps, which start from the potential's force constants and move no atom over 0.2 Å. They end once the next is predicted to change the energy by under 0.02 eV, or 0.06 after the last that is allowed, and that change is added. A saddle whose first forces reach 0.15 eV/Å (rms) is also tested by a step off it, if any step is left.", "The values leave out spin–orbit coupling.", "The remaining notes are on the crystal's structure and ground state.", "The ground state's two gaps alone don't show whether spin–orbit coupling has inverted the bands.", "With spin–orbit coupling a gap in r²SCAN+rVV10 is usually too narrow, unless the bands are inverted, so it needn't be nearer the real one than the gap without."], "caution": "Some of these results are doubtful; see the notes after them.", "values": {"barrier_in_all_three_directions_eV": 0.66, "hops_calculated_in_DFT": [{"between": "form A and form C", "atoms_move_by_Å": [2.73, 2.4], "saddle_above_the_lowest_form_eV": 0.44}, {"between": "form A and form C", "length_Å": 2.79, "direction": "along ⟨221⟩", "saddle_above_the_lowest_form_eV": 0.66}], "energy_above_the_lowest_form_eV": {"form B": 0.0, "form A": 0.06}, "neighbours_of_the_moving_ion": {"at_the_limiting_saddle": "3 As at 2.57 Å and 2 Ga at 2.68 Å", "nearest_other_atom_there": "Sn at 2.89 Å", "nearest_As_there_had_they_not_moved": "2.24 to 2.46 Å"}, "by_the_learned_potential_alone": {"barrier_in_all_three_directions_without_size_correction_eV": 0.6, "energies_along_the_limiting_hop_without_size_correction_eV": [0.0, 0.15, 0.43, 0.6, 0.53, 0.31, 0.2], "limiting_hop_bows_by_Å": 0.0}}, "structure": {"cell": {"a": 5.852, "c": 11.732}, "sites": [["Cd", "2a", 0, 0, 0], ["Ga", "4d", 0, 0.5, 0.25], ["Sn", "2b", 0, 0, 0.5], ["As", "8i", 0.2502, 0.2502, 0.1346]], "relaxed_in": "r²SCAN+rVV10", "starting_structure": "a calculated one from the Alexandria database"}, "ground_state": {"method": "r²SCAN+rVV10", "program": "dft", "energy_above_hull_meV_per_atom": 24, "magnetic_order": "none"}, "notes_on_the_results": {"notes": ["The supercell has 64 atoms and repeats every 11.7 Å, with the crystal's lattice held. The interstitial is made by adding Cd²⁺, against a uniform background charge, so no polaron goes with it. The crystal's gap is too narrow to tell whether the interstitial keeps that charge, or passes some of it to the bands.", "As the potential relaxes it in this supercell, without DFT, the interstitial can rest in several forms. Form A is at (0.00, 0.00, 0.23), with 4 As at 2.58 to 2.64 Å, 1 Cd at 2.83 Å and 4 Ga at 3.08 Å. Form B, which is 0.06 eV higher, is at (0.00, 0.50, 0.00), with 4 As at 2.69 Å, 2 Cd at 2.99 Å, 2 Ga at 3.04 Å and 2 Sn at 3.10 Å. Form C, which is 0.20 eV higher, is at (0.27, 0.27, 0.38), with 1 Cd at 2.72 Å, 2 Ga at 2.76 Å, 6 As at 2.85 to 3.06 Å and 1 Sn at 2.91 Å. Form D, which is 0.45 eV higher, is a pair of Cd atoms 2.73 Å apart, in place of one on a site of Cd.", "The potential's figures are counted from its own lowest form, which it puts 0.06 eV below the one that is lowest in r²SCAN+rVV10.", "For the lowest interstitial and the other form, DFT's energy is that of a structure which the potential relaxed and DFT didn't, since DFT's forces on it were already small. The path also needs 1 other kind of hop, with a lower saddle, which this calculation left to the potential.", "The barrier isn't corrected for the strain between the defect and its periodic copies, which is often worth 0.1 eV. The potential's correction, from a cell of 320 atoms (21.9 Å), wasn't applied, since not every form and saddle could be followed into that cell.", "On the potential's interstitial and saddle, r²SCAN+rVV10 found forces of 0.05 eV/Å (rms). Relaxing the saddle in r²SCAN+rVV10 moved atoms by up to 0.10 Å. That took 1 step for the saddle.", "Of 17 candidate hops, the potential has a finished band for 10. The search dropped 6 of the 17 beforehand, for lying over about 5 eV halfway or for sliding to another resting place. With no correction for the cell's size, it has the limiting hop's top at 0.60 eV. The lowest hops that this calculation left to the potential are one from form A to form C, of 2.28 Å along ⟨221⟩, with its top at 0.33 eV; one from form C to form D, in which 2 atoms move together, by 1.47 and 0.90 Å, at 0.44 eV; one from form A to form D, in which 2 atoms move together, by 2.04 and 1.47 Å, at 0.45 eV.", "The easiest path, which crosses the crystal in the ab plane, takes 0.44 eV, by a calculation that rests partly on structures which only the potential relaxed.", "In the supercell the potential has 0.49 eV for the saddle that limits its own easiest path, and on the same structures, with no atom moved, a second potential, PET-OMat, has 0.34 eV.", "The remaining notes are on the crystal's structure and ground state.", "In r²SCAN+rVV10, a gap as narrow as this crystal's is often half the real one, or less."]}, "run_times": {"this_property": ["The learned potential PET-MAD, relaxations and nudged elastic bands for an interstitial's hops, then single points of the smaller cell in PET-OMat (65 atoms, at least 10 paths, minima and saddles relaxed again with 321 atoms): 13 min on 16 vCPUs (Intel Xeon).", "The learned potential PET-MAD, finite-difference Hessian to precondition DFT's steps, 4 runs (65 atoms): 62 to 70 s each on 4 vCPUs (AMD EPYC), summing to 4.4 min.", "r²SCAN+rVV10 single point, 6 runs (65 atoms, 4 k-points, charged cell): 11 to 36 s each on 16 vCPUs, summing to 1.9 min.", "Together these used 4.3 vCPU-hours."]}}